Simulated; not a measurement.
{"formula": "CuPdRhSe4", "space_group": "Imma", "property": "electric field gradients and quadrupole couplings", "method": {"name": "r²SCAN", "program": "dft", "known_error": "In our tests on 74 crystals, 83 quadrupole couplings of various elements lay typically 10% from the measured ones, and within 25% four times in five, though small ones can be far off."}, "notes": ["The gradients are for atoms at rest. Vzz is the tensor's principal value of largest size. A coupling is the size of eQVzz/h, for the isotope's tabulated quadrupole moment Q (Stone, IAEA, INDC(NDS)-0833, 2021). A site's number counts its element's sites in the structure's order."], "caution": "Some of these results are doubtful; see the notes after them.", "structure": {"cell": {"a": 7.329, "b": 7.381, "c": 10.355}, "sites": [["Cu", "4e", 0, 0.25, 0.6277], ["Pd", "4a", 0, 0, 0], ["Rh", "4c", 0.25, 0.25, 0.25], ["Se", "8h", 0, 0.022, 0.2433], ["Se", "8i", 0.2341, 0.25, 0.0103]], "relaxed_in": "r²SCAN", "starting_structure": "a calculated one from the Alexandria database"}, "values": {"sites": {"Cu": {"Vzz_1e21_V_per_m2": 0.18, "asymmetry": 0.19, "Vzz_axis": "along c", "isotope": "63Cu", "quadrupole_coupling_size_MHz": 0.96, "highest_NQR_line_MHz": 0.483}, "Pd": {"Vzz_1e21_V_per_m2": null}, "Rh": {"Vzz_1e21_V_per_m2": -3.99, "asymmetry": 0.24}, "Se1": {"Vzz_1e21_V_per_m2": 8.74, "asymmetry": 0.03}, "Se2": {"Vzz_1e21_V_per_m2": -8.09, "asymmetry": 0.06}}}, "ground_state": {"method": "r²SCAN", "program": "dft", "energy_above_hull_meV_per_atom": 0, "magnetic_order": "none"}, "notes_on_the_results": {"notes": ["In 10²¹ V/m², Vzz comes out as −4.09 (asymmetry 0.05) at Pd. That isn't given as a value, since it's what is left of large parts that cancel, on which our codes have disagreed.", "At Cu, a coarser mesh of k-points changes the gradient by 7%.", "By Löwdin's projections, Cu's d orbitals hold 9.73 electrons, and dxy + dx²−y² − (dxz + dyz)/2 − dz² is 0.00, with z along the axis of Vzz. These counts move charge from anions to cations, so they compare only between sites with like neighbours, and to about 0.03 electron. A positive imbalance makes Vzz more positive, but uneven p orbitals, which aren't counted, often outweigh it.", "At Rh, Se1 and Se2, a coarser mesh of k-points may change the gradient by up to a quarter, or by 0.04 × 10²¹ V/m² where it is small."]}, "run_times": {"this_property": ["r²SCAN single point with electric field gradients, 2 runs (14 atoms): 9 s (300 k-points) and 26 s (9×9×9 k-mesh) on 16 vCPUs (AMD EPYC).", "r²SCAN single point (14 atoms, 300 k-points): 18 s on 16 vCPUs (AMD EPYC).", "Together these used 14 vCPU-minutes."]}}